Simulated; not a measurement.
{"formula": "Sc2RuAl3", "space_group": "P6_3/mmc", "property": "dilute substitutional solute", "of": {"solute": "Cu"}, "method": {"name": "r²SCAN supercell, relaxed in a fixed cell and corrected for its strain", "program": "dft", "known_error": "In pure non-magnetic metals, plain r²SCAN missed 22 measured heats of solution by 0.13 eV on average and up to 0.5, 32 changes of volume by 0.6 Å³ and up to 3.8, with transition metals' the worst, and 18 bindings with a vacancy by 0.07 eV and up to 0.2, and all three heats at saturation were 0.3 to 0.7 eV too high; no compound was checked; no magnet was checked in this functional."}, "notes": ["One atom of Cu took the place of one of Ru or Al or Sc in a ferromagnetic supercell of 48 atoms that repeats every 10.0 Å, and the atoms were relaxed in the fixed cell. Each of three unlike sites was calculated."], "caution": "The crystal's structure or ground state is in some doubt; see the notes after the results.", "structure": {"cell": {"a": 5.281, "c": 8.528}, "sites": [["Sc", "4f", "1/3", "2/3", 0.0546], ["Ru", "2a", 0, 0, 0], ["Al", "6h", 0.8353, 0.6706, 0.25]], "relaxed_in": "r²SCAN", "starting_structure": "a calculated one from the Materials Project"}, "values": {"replaces": "Ru", "heat_of_solution_from_its_element_eV": -0.66, "chemical_potential_of_the_replaced_atom_for_that_heat_from_its_element_eV": -1.65, "heat_of_solution_at_saturation_eV": -0.08, "change_of_volume_Å3_per_solute_atom": -0.9}, "ground_state": {"method": "r²SCAN", "program": "dft", "energy_above_hull_meV_per_atom": 0, "magnetic_order": "ferromagnetic", "kind_of_order_is_decided_in_this_method": false}, "notes_on_the_results": {"notes": ["Its heat of solution on Ru is −0.66 eV, counted from fcc Cu (space group Fm-3m), so dissolving it gives off heat. That is for the growth of the host that favours the solute most, with a chemical potential, counted from the element at 0 K, of −1.65 eV for Ru, in equilibrium with solid ScAl₂ from the Materials Project and solid ScAl from the Materials Project. The heat would be −0.19 eV on Al and 1.15 eV on Sc, in the growth that favours each. So those differences needn't be site preferences. The Cu prefers the site of Ru to that of Al by 0.66 eV where the host is grown poorest in Ru or Sc, and the site of Al to that of Ru by 0.19 eV where it is poorest in Al. At saturation the heat on Ru is −0.08 eV, with chemical potentials, counted from the elements at 0 K, of −0.31 eV for Cu and −1.39 eV for Ru, in equilibrium with solid Sc₂CuAl₃ from our own calculations. That heat depends on how stable solid Sc₂CuAl₃ really is, for which only a predicted structure was used. With little or no cost even then, it may dissolve far beyond the dilute limit, or form a compound that isn't listed.", "With the Cu on Ru, relaxing moves the nearest atoms: 6 Al by 0.01 Å outwards; 6 Sc by 0.05 Å outwards. The Cu stays on the site, and as nearest neighbours has 6 Al at 2.62 Å and 6 Sc at 3.14 Å. By the cell's stress and the host's bulk modulus, each atom of Cu would shrink the crystal by 0.9 Å³, or 5% of a mean atom's volume. The Cu has next to no moment. It changes the crystal's net moment by −2.37 μB.", "On Al the Cu would change the volume by −4.5 Å³, and has 4 Al at 2.56 Å, 2 Ru at 2.72 Å and 6 Sc at 2.94 to 3.11 Å. On Sc it would change the volume by −7.1 Å³, and has 9 Al at 2.82 to 3.25 Å, 4 Sc at 2.99 to 3.46 Å and 3 Ru at 3.07 Å.", "No site between the atoms was calculated. Each cell was relaxed again after the Cu had been pushed 0.3 Å off its place, so that no symmetry could hold it. That gained no more than 0.02 eV. A lower form may still have been missed. Zero-point motion and the entropy of vibrations are left out.", "The remaining notes are on the crystal's structure and ground state.", "The magnetic order is undecided, since the lowest states are too close to rank with confidence. DFT often gives a metal weak moments that the real one lacks, so this one's may not be real."]}, "run_times": {"this_property": ["Choice of a supercell: 2 s on 16 vCPUs (AMD EPYC).", "r²SCAN single point, 12 runs (spin-polarised): from 37 s (12 atoms, 864 k-points) to 8.8 min (48 atoms, 6×6×6 k-mesh) on 16 vCPUs, summing to 32 min.", "r²SCAN relaxation in a fixed cell, 9 runs (48 atoms, 3×3×3 k-mesh, spin-polarised): from 60 s (4 steps) to 3.7 min (5 steps) on 16 vCPUs (AMD EPYC), summing to 20 min.", "Together these used 14 vCPU-hours.", "Its runs, timed or not, include those on the perfect crystal, but not any shared ones behind its elements' energies and its competing phases."]}}